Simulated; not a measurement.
{"formula": "Nb3Cr3C", "space_group": "Fd-3m", "property": "vacancy", "of": {"defect": "Cr vacancy", "charge": 0}, "method": {"name": "r²SCAN supercell, relaxed in a fixed cell", "program": "dft", "known_error": "In 25 pure metals the vacancy's energy was 0.3 eV from the measured one on average and up to 1.1 eV off; no alloy or metallic compound was checked, and of magnetic compounds only two oxides, whose O vacancies were 0.3 and 0.9 eV too high."}, "notes": ["Those differ slightly, which adds to the error of any difference between the runs, and can by itself fail a check.", "An element's sites are numbered in the order in which the structure lists them.", "The remaining notes are on the crystal's structure and ground state.", "r²SCAN puts the magnetic metals Cr, Fe and Co too low in energy beside many of their compounds, so one that has been made can seem unstable, most of all where that element is among its competing phases."], "structure": {"origin_choice": 2, "cell": {"a": 11.498}, "sites": [["Nb", "48f", 0.4326, 0.125, 0.125], ["Cr", "16c", 0, 0, 0], ["Cr", "32e", 0.2034, 0.2034, 0.2034], ["C", "16d", 0.5, 0.5, 0.5]], "relaxed_in": "r²SCAN", "starting_structure": "a calculated one from the Materials Project"}, "values": {"formation_energy_with_its_atom_put_in_its_element_eV": null, "element_as": null, "change_of_net_moment_muB": null}, "ground_state": {"method": "r²SCAN", "program": "dft", "energy_above_hull_meV_per_atom": 139, "magnetic_order": "none"}, "notes_on_the_results": {"notes": ["Its energy isn't settled. It changes the moments of atoms over 5.4 Å away by up to 1.1 μB, so either its own holes or electrons have settled far from it, or the whole supercell has turned magnetic. In a supercell of 56 atoms that repeats every 8.1 Å, the calculation gave 2.85 eV for the vacancy on Cr1, against antiferromagnetic bcc Cr (space group Im-3m). The cell's net moment changed by 2.95 μB. A lone vacancy's energy in this crystal may be very different, so nothing here counts as a value. A learned potential (PET-OMat) gave DFT its first guess."]}, "run_times": {"this_property": ["The learned potential PET-OMat, relaxations of a supercell with a vacancy (55 atoms, 2 defect positions): 36 s on 16 vCPUs (AMD EPYC).", "r²SCAN relaxation in a fixed cell, 4 runs (25 k-points): from 29 s (55 atoms, 5 steps) to 3.3 min (55 atoms, spin-polarised, 7 steps) on 16 vCPUs (AMD EPYC), summing to 5.3 min.", "r²SCAN single point, with its SCF unconverged, 3 runs (55 atoms, 25 k-points, spin-polarised): 6.2 to 18 min each on 16 vCPUs (AMD EPYC), summing to 39 min.", "r²SCAN single point, unfinished (55 atoms, 25 k-points, spin-polarised): 5.0 h on 16 vCPUs (AMD EPYC).", "r²SCAN single point, 2 runs (55 atoms, 25 k-points, spin-polarised): 32 to 34 min each on 32 vCPUs.", "r²SCAN single point (28 atoms, 50 k-points): 17 s on 4 vCPUs (Intel Xeon 6975P-C).", "r²SCAN single point, 5 runs: from 37 s (55 atoms, 25 k-points) to 9.5 min (55 atoms, 196 k-points, spin-polarised) on 16 vCPUs (AMD EPYC), summing to 18 min.", "Together these used 132 vCPU-hours.", "Its runs, timed or not, include those on the perfect crystal, but not any shared ones behind its element's energy."]}}